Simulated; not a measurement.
{"formula": "BaC2", "space_group": "I4/mmm", "property": "relaxed structure and ground state", "method": {"name": "PBEsol", "program": "dft", "in_general": "The crystal is relaxed with density functional theory in a plane-wave PAW code, using PBEsol, a GGA functional, with spin. DFT starts from a learned potential's guess (PET-MAD or PET-OMat) where that lies near the starting structure, and from the starting structure too where the guess goes far. A few collinear magnetic orders are tried wherever a moment survives, and the relaxation keeps the starting symmetry unless such an order lowers it. All this is at 0 K, for perfectly ordered crystals, without zero-point energy, spin–orbit coupling, a Hubbard U or long-range dispersion forces."}, "values": {"volume_Å3_per_atom": 22.23, "density_g_per_cm3": 4.02, "formation_energy_eV_per_atom": 0.161, "band_gap_eV": 1.37, "least_direct_gap_eV": 2.13, "magnetic_order": "none"}, "structure": {"cell": {"a": 4.313, "c": 7.17}, "sites": [["Ba", "2a", 0, 0, 0], ["C", "4e", 0, 0, 0.412]], "relaxed_in": "PBEsol", "starting_structure": "a calculated one from the Materials Project", "before_relaxation": {"space_group": "I4/mmm", "cell": {"a": 4.407, "c": 7.269}, "sites": [["Ba", "2a", 0, 0, 0], ["C", "4e", 0, 0, 0.413]]}}, "notes_on_the_results": {"notes": ["Relaxed BaC₂: space group I4/mmm, 3 atoms in the primitive cell, 22.23 Å³ per atom, 4.02 g/cm³", "Neighbours: Ba has 10 C (2 at 2.95 and 8 at 3.11 Å). C has 1 C at 1.26 Å and 5 Ba (1 at 2.95 and 4 at 3.11 Å).", "Formation energy: 0.161 eV per atom, from bcc Ba (space group Im-3m) and graphite (space group P6_3/mmc).", "Magnetism: no moments survive from a start with parallel spins.", "Band gap (PBEsol): 1.37 eV, indirect, from a point near k = (0.36, 0, 0.57) to the zone-boundary point k = (0.5, 0.5, 0). The least direct gap is 2.13 eV, at a point near k = (0.5, 0.5, 0.17). Here k is in the reciprocal axes of the conventional cell."]}, "run_times": {"this_calculation": ["PBEsol single point, 2 runs (3 atoms): 6 s (600 k-points) and 7 s (128 k-points, spin-polarised) on 4 vCPUs (Intel Xeon).", "PBEsol relaxation (3 atoms, 128 k-points, 6 steps): 5 s on 4 vCPUs (Intel Xeon).", "PBEsol single point with band energies, 4 runs (3 atoms, 128 k-points): from 5 s (bands at 90 k-points) to 5 s (bands at 7 k-points) on 4 vCPUs (Intel Xeon), summing to 20 s.", "Together these used 2.5 vCPU-minutes."]}}